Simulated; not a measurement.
{"formula": "La4ZnSe3", "space_group": "I4/mmm", "property": "relaxed structure and formation energy", "method": {"name": "r²SCAN+rVV10", "program": "dft"}, "notes": ["A learned potential took the relaxation's first steps, and DFT finished it. No distortion of lower symmetry was looked for, except any that an order of spins or orbitals brings, so the crystal may be unstable against one.", "The hull is built from a list of measured and predicted phases of these elements, in the same method. Most of those were relaxed by a learned potential and then loosely by DFT, which in a few left the potential's cell as it was.", "The states at the Fermi level are averaged over about 0.1 eV.", "A label such as La1 counts that element's sites, in the structure's order.", "The formation energy is relative to double hcp La, hcp Zn and trigonal Se.", "Our list of phases has no other structure of this formula, so none was compared."], "structure": {"cell": {"a": 6.113, "c": 12.249}, "sites": [["La", "4c", 0, 0.5, 0], ["La", "4e", 0, 0, 0.2523], ["Zn", "2a", 0, 0, 0], ["Se", "2b", 0, 0, 0.5], ["Se", "4d", 0, 0.5, 0.25]], "relaxed_in": "r²SCAN+rVV10", "before_relaxation": {"source": "a calculated one from the Alexandria database", "space_group": "I4/mmm", "cell": {"a": 6.137, "c": 12.28}, "sites": [["La", "4c", 0, 0.5, 0], ["La", "4e", 0, 0, 0.2539], ["Zn", "2a", 0, 0, 0], ["Se", "2b", 0, 0, 0.5], ["Se", "4d", 0, 0.5, 0.25]]}}, "values": {"formation_energy_eV_per_atom": -1.771, "energy_above_hull_meV_per_atom": 14, "cohesive_energy_eV_per_atom": 5.11, "band_gap_eV": 0.0, "states_at_fermi_level_per_eV_per_atom": 0.46, "unenhanced_sommerfeld_coefficient_mJ_per_K2_per_mol_of_atoms": 1.08, "density_g_per_cm3": 6.22, "volume_Å3_per_atom": 28.61, "magnetic_order": "none", "dimensions_of_bonding": 3, "is_polar": false, "nearest_neighbours_Å": {"La–Se": 3.03, "La–Zn": 3.06}, "neighbours": {"La1": "2 Zn at 3.06 Å and 4 Se at 3.06 Å", "La2": "5 Se (1 at 3.03 and 4 at 3.06 Å) and 1 Zn at 3.09 Å", "Zn": "6 La (4 at 3.06 and 2 at 3.09 Å) [octahedron]", "Se1": "6 La (2 at 3.03 and 4 at 3.06 Å)", "Se2": "6 La at 3.06 Å"}, "lowest_mixture_of_other_formulas": [{"formula": "LaSe", "space_group": "Fm-3m", "share_of_atoms": 0.75, "formation_energy_eV_per_atom": -2.274, "structure_is_from": "the Materials Project"}, {"formula": "LaZn", "space_group": "Pm-3m", "share_of_atoms": 0.25, "formation_energy_eV_per_atom": -0.319, "structure_is_from": "the Materials Project"}], "energy_above_that_mixture_meV_per_atom": 14}, "notes_on_the_results": {"notes": ["Through its 4 Se, La1 shares edges with 4 La, and corners with 12 La (La–Se–La 90 to 180°). Through its 5 Se, La2 shares edges with 8 La, and corners with 9 La (La–Se–La 91 to 180°). That count leaves out Zn.", "The relaxed crystal is itself among the listed phases, one from Alexandria.", "No lower state came from starting with parallel spins."], "on_the_method": {"known_error": "On compounds with a large volume per atom in our tests, it missed measured formation enthalpies by 0.06 eV per atom and volumes by 1.7% on average. Its competing phases and elements may have used any of our builds. Put on one zero, their energies agreed within 0.13 meV per atom in nine of ten, but about one magnetic run in fifty ended in another state."}}, "run_times": {"relaxation_and_ground_state": ["The learned potential PET-MAD, first guess at the structure, which DFT may not use (8 atoms): 10 s on 4 vCPUs (AMD EPYC).", "r²SCAN+rVV10 single point, 5 runs (8 atoms): from 8 s (147 k-points, light settings) to 16 s (392 k-points) on 4 vCPUs (AMD EPYC), summing to 66 s.", "r²SCAN+rVV10 relaxation (8 atoms, 200 k-points, 4 steps): 8 s on 16 vCPUs (AMD EPYC).", "r²SCAN+rVV10 single point with band energies (8 atoms, 200 k-points, bands at 112 k-points): 13 s on 16 vCPUs (AMD EPYC).", "Together these used 11 vCPU-minutes."]}}